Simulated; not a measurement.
{"material": "amorphous Ta₃₇Si₃₅Zr₂₈ oxide", "family": "amorphous high-κ oxides", "design": {"base": "Zr", "second": "Si", "second_percent": 35, "third": "Ta", "third_percent": 37, "fourth": null, "fourth_percent": 0, "nitrogen": 0}, "nominal_atomic_percent": {"O": 68.6, "Si": 10.99, "Ta": 11.62, "Zr": 8.79}, "method": "One cell of this glass, which learned potentials quenched from the melt and DFT then relaxed. One cell's values scatter about the glass's. Springs kept the hot anions from pairing. So fast a quench leaves more disorder than a real glass has, and the composition may really crystallise or unmix. VASP then calculated the cells in r²SCAN+rVV10 at one k-point, without spin. A cell counts as relaxed if no force is over 0.15 eV/Å. A learned potential proposes how the ions follow a strain or a field, and directions in which it slides are pinned. That can leave one cell's modulus a fifth too high. The moduli are Voigt's averages, an upper bound. Neighbours are counted within 1.32 times the cation's usual distance to its three nearest anions, and their means are over the cations. The mean bond length averages each kind of bond's median. The formation energy is from the elements' crystals and molecules, whose runs had their own cutoff and k-meshes, with no correction. The electrons' responses are plain r²SCAN's. The spectrum is of independent electrons on a finer mesh, with the empty bands raised by HSE06's shift. Tauc's line is fitted where α is 30,000 to 200,000 per cm, and no gap is given where it ends well below the cells' lowest transitions. The index is at 633 nm, from ε∞ in a finite field, with that spectrum's dispersion.", "check_against_measurements": {"summary": "Against measurements on dense films and bulk glasses of oxides and oxynitrides, this method's mean error, and its root-mean-square error in a change, were: density 1% low and 5% (45 cases); Young's modulus 18% low and 21% (29 cases); index 1% high and 3% (34 cases); dielectric constant κ 3% low and 37% (76 cases); Tauc gap 13% low and 23% (31 cases, and 1 with no value). Over amorphous materials of all sorts, they were 1% high and 2% for 50 bond lengths, and 1% high and 13% for 53 coordination numbers. No formation energy or thermal conductivity was compared.", "properties": {"density": {"bar": "met", "least_change_taken_as_resolved": "12%"}, "Young's modulus": {"bar": "missed, with an error in a change of 21% (23% among films), against a bar of 11% and 64% for predicting no change", "least_change_taken_as_resolved": "26%"}, "refractive index": {"bar": "missed, with an error in a change of 4.1% among films, against a bar of 3.5% and 19% for predicting no change", "least_change_taken_as_resolved": "7%"}, "dielectric constant κ": {"bar": "missed, with an error in a change of 37% (45% among films), against a bar of 15% and 90% for predicting no change", "least_change_taken_as_resolved": "57%"}, "Tauc gap": {"bar": "missed, with an error in a change of 23%, against a bar of 9% and 39% for predicting no change", "least_change_taken_as_resolved": "26%"}, "mean bond length": {"bar": "missed, with an error in a change of 2.7% among films, against a bar of 2% and 22% for predicting no change", "least_change_taken_as_resolved": "4%"}, "mean coordination number": {"bar": "missed, with an error in a change of 13% (15% among films), against a bar of 10% and 69% for predicting no change", "least_change_taken_as_resolved": "17%"}}}, "atoms_in_the_cell": {"O": 70, "Si": 12, "Ta": 12, "Zr": 8}, "density_g_per_cm3": 4.585, "youngs_modulus_gpa": 73.803, "mean_coordination": 4.938, "mean_bond_length_angstrom": 1.879, "formation_energy_ev_per_atom": -3.112, "bulk_modulus_gpa": 41.984, "shear_modulus_gpa": 30.572, "failures": [], "structure_from_the_learned_potential": {"cubic_cell_side_angstrom": 11.636, "positions_angstrom": {"O": [[3.888, 3.638, 1.38], [2.134, 8.755, 8.807], [7.388, 9.039, 2.87], [8.727, 9.336, 7.571], [6.026, 2.144, 0.544], [7.527, 2.923, 8.388], [7.875, 1.21, 10.745], [4.555, 0.555, 6.413], [0.33, 1.203, 3.649], [1.544, 1.241, 5.927], [9.142, 7.202, 9.29], [4.812, 3.552, 10.003], [1.955, 0.498, 1.213], [8.879, 10.094, 5.067], [3.886, 2.995, 5.478], [3.457, 5.765, 8.796], [1.386, 10.241, 2.95], [10.106, 0.173, 7.007], [6.366, 10.957, 1.108], [11.429, 8.335, 10.272], [1.439, 3.808, 8.481], [3.284, 11.147, 8.453], [6.417, 7.465, 10.745], [1.283, 3.566, 1.685], [4.63, 6.173, 6.313], [2.01, 5.125, 6.375], [2.327, 4.508, 11.124], [2.584, 10.203, 10.871], [4.02, 8.647, 6.953], [7.378, 5.181, 7.091], [9.458, 1.736, 4.606], [10.69, 8.436, 5.054], [9.743, 4.535, 8.109], [5.005, 8.846, 4.392], [0.778, 6.978, 3.548], [8.855, 6.811, 3.686], [11.101, 9.119, 8.0], [6.485, 7.997, 8.151], [7.367, 7.903, 5.783], [0.001, 3.231, 6.324], [1.377, 8.33, 1.219], [10.196, 8.902, 2.318], [7.526, 9.601, 9.815], [5.427, 0.876, 8.975], [2.849, 10.488, 5.332], [9.252, 11.367, 0.884], [0.045, 10.872, 5.334], [10.176, 2.461, 2.068], [7.741, 5.0, 9.803], [6.32, 4.525, 1.607], [4.715, 9.263, 9.708], [11.384, 6.608, 1.157], [1.498, 7.838, 5.907], [6.402, 5.633, 4.207], [6.347, 10.22, 6.706], [5.41, 2.494, 3.134], [2.393, 5.9, 1.72], [5.456, 11.417, 4.168], [7.833, 1.491, 2.549], [8.563, 3.867, 3.495], [3.347, 2.254, 8.146], [3.05, 1.021, 3.639], [11.609, 10.277, 0.49], [11.284, 1.184, 11.532], [9.207, 8.357, 11.432], [11.133, 6.045, 5.766], [10.079, 10.778, 10.107], [3.86, 9.886, 1.767], [8.509, 5.978, 0.811], [0.763, 6.712, 8.325]], "Si": [[2.508, 4.395, 1.101], [6.196, 8.658, 9.63], [4.157, 0.827, 7.991], [9.05, 2.366, 3.194], [3.214, 9.863, 9.438], [7.228, 8.948, 7.03], [0.247, 7.287, 5.061], [8.163, 4.383, 8.298], [5.423, 3.208, 1.641], [0.585, 8.219, 8.848], [1.158, 6.884, 2.0], [10.544, 11.429, 11.533]], "Ta": [[3.097, 4.122, 9.473], [2.164, 10.319, 1.12], [6.382, 6.232, 5.904], [8.086, 6.576, 10.776], [8.98, 8.63, 3.729], [10.943, 8.401, 0.659], [4.597, 9.954, 5.82], [10.276, 10.088, 6.329], [7.568, 0.67, 0.869], [9.411, 9.128, 9.481], [1.613, 11.448, 4.319], [4.55, 1.55, 4.505]], "Zr": [[5.593, 10.004, 2.779], [11.06, 1.43, 5.676], [6.399, 2.286, 9.898], [2.157, 3.056, 6.573], [11.549, 4.997, 7.375], [2.825, 6.865, 7.086], [0.386, 1.848, 1.692], [7.776, 5.376, 2.676]]}}, "structure_relaxed_by_dft": {"cubic_cell_side_angstrom": 11.643, "positions_angstrom": {"O": [[3.902, 3.657, 1.381], [2.123, 8.782, 8.826], [7.358, 8.941, 2.877], [8.744, 9.349, 7.545], [6.03, 2.136, 0.556], [7.527, 2.94, 8.381], [7.89, 1.213, 10.762], [4.544, 0.55, 6.43], [0.33, 1.218, 3.636], [1.555, 1.257, 5.911], [9.131, 7.21, 9.287], [4.827, 3.557, 10.021], [1.93, 0.5, 1.238], [8.895, 10.123, 5.042], [3.914, 2.988, 5.494], [3.453, 5.77, 8.814], [1.36, 10.228, 2.964], [10.132, 0.17, 7.016], [6.372, 10.936, 1.134], [11.413, 8.339, 10.272], [1.444, 3.813, 8.476], [3.275, 11.179, 8.485], [6.406, 7.455, 10.707], [1.294, 3.576, 1.724], [4.641, 6.228, 6.321], [2.029, 5.13, 6.386], [2.315, 4.455, 11.127], [2.595, 10.212, 10.9], [4.007, 8.684, 6.993], [7.383, 5.226, 7.131], [9.476, 1.727, 4.616], [10.709, 8.444, 5.057], [9.756, 4.547, 8.123], [4.994, 8.839, 4.423], [0.788, 6.98, 3.545], [8.921, 6.775, 3.731], [11.103, 9.123, 7.998], [6.494, 8.002, 8.099], [7.417, 7.941, 5.738], [0.023, 3.247, 6.314], [1.364, 8.342, 1.216], [10.155, 8.882, 2.313], [7.52, 9.601, 9.779], [5.447, 0.88, 8.984], [2.829, 10.503, 5.337], [9.254, 11.381, 0.892], [0.051, 10.898, 5.32], [10.158, 2.451, 2.061], [7.772, 4.998, 9.836], [6.347, 4.527, 1.609], [4.715, 9.267, 9.686], [11.394, 6.612, 1.153], [1.515, 7.838, 5.912], [6.427, 5.645, 4.238], [6.345, 10.244, 6.697], [5.422, 2.503, 3.133], [2.403, 5.914, 1.689], [5.442, 11.4, 4.169], [7.831, 1.457, 2.574], [8.541, 3.854, 3.501], [3.359, 2.27, 8.159], [3.076, 1.034, 3.644], [11.607, 10.273, 0.501], [11.293, 1.174, 11.527], [9.192, 8.373, 11.416], [11.159, 6.045, 5.768], [10.078, 10.773, 10.112], [3.839, 9.887, 1.789], [8.523, 6.009, 0.838], [0.765, 6.724, 8.331]], "Si": [[2.513, 4.394, 1.1], [6.195, 8.653, 9.594], [4.167, 0.834, 8.011], [9.042, 2.352, 3.206], [3.212, 9.879, 9.457], [7.246, 8.979, 6.996], [0.26, 7.292, 5.06], [8.173, 4.406, 8.321], [5.434, 3.217, 1.646], [0.579, 8.23, 8.858], [1.162, 6.892, 1.992], [10.541, 11.427, 11.539]], "Ta": [[3.114, 4.109, 9.472], [2.137, 10.318, 1.138], [6.403, 6.275, 5.928], [8.091, 6.596, 10.801], [8.965, 8.606, 3.757], [10.926, 8.4, 0.654], [4.58, 9.98, 5.836], [10.293, 10.096, 6.312], [7.556, 0.663, 0.88], [9.413, 9.131, 9.452], [1.624, 11.483, 4.297], [4.588, 1.547, 4.516]], "Zr": [[5.582, 9.968, 2.785], [11.083, 1.433, 5.687], [6.426, 2.293, 9.907], [2.179, 3.073, 6.569], [11.561, 5.001, 7.383], [2.839, 6.877, 7.1], [0.368, 1.865, 1.681], [7.787, 5.396, 2.7]]}}, "run_times": ["melt and quench on the learned potential PET-MAD-S 1.6 (with VASP's single points, to correct its pressure), 6 runs (102 atoms): 6,924 to 9,572 s each on 4 vCPUs (AMD EPYC).", "r²SCAN+rVV10 relaxation in VASP, 6 runs (102 atoms): 489 to 3,442 s each on 16 vCPUs (AMD EPYC, Intel Xeon).", "r²SCAN response to a field in VASP, 4 runs (102 atoms): 1,768 to 2,749 s each on 16 vCPUs (AMD EPYC).", "r²SCAN+rVV10 force constants in VASP, 4 runs (102 atoms): 648 to 888 s each on 16 vCPUs (AMD EPYC).", "r²SCAN+rVV10 elastic constants in VASP, 5 runs (102 atoms): 842 to 1,259 s each on 16 vCPUs (AMD EPYC, Intel Xeon).", "HSE06 levels in VASP, 4 runs (102 atoms): 282 to 331 s each on 16 vCPUs (AMD EPYC).", "r²SCAN optical spectrum in VASP, 4 runs (102 atoms): 695 to 984 s each on 16 vCPUs (AMD EPYC).", "r²SCAN+rVV10 elastic constants in VASP, with no result: 1,198 s on 16 vCPUs (AMD EPYC).", "r²SCAN response to a field in VASP (again, by damped steps, as the Born charges had missed their sum rule) (102 atoms): 3,626 s on 16 vCPUs (AMD EPYC)."]}